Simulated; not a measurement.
{"formula": "GdYbV2O8", "space_group": "I-4m2", "property": "electric field gradients and quadrupole couplings", "method": {"name": "r²SCAN", "program": "dft", "known_error": "In our tests on 74 crystals, none a known magnet or with a U, 83 quadrupole couplings lay typically 10% from the measured ones, but small ones can be far off, and in four salts with nearly degenerate d orbitals Fe's Mössbauer splittings were mostly 1.6 to 3 times too large."}, "notes": ["The gradients are for atoms at rest. Vzz is the tensor's principal value of largest size. A coupling is the size of eQVzz/h, for the isotope's tabulated quadrupole moment Q (Stone, IAEA, INDC(NDS)-0833, 2021). A site's number counts its element's sites in the structure's order.", "Spin–orbit coupling is left out, which can move the gradients at and beside Gd and Yb. In our tests it moved some heavy elements' by next to nothing, and Bi's in Bi₂Se₃ by over half.", "The gradient at Gd is less sure than the known error says: in our tests on three metals, Gd's was 0.4 to 1.6 times the measured one.", "The gradients are those of the magnetic state, whose order, uneven filling of the orbitals or slight distortion can give a site a gradient or an asymmetry that the structure's symmetry forbids. Where it makes a site's atoms differ, the largest is given. An NQR line leaves out the hyperfine field of that order, which would split it.", "The remaining notes are on the crystal's structure and ground state.", "r²SCAN binds trivalent Yb too weakly, by about 0.6 eV for each Yb atom beyond its usual error, and divalent YbCl₂ by 0.4, in our tests against measurement. It also puts Yb's filled 4f levels too high, which narrows the gap of a compound of divalent Yb or closes it.", "Beside the open 4f shell of trivalent Ce, Eu or Yb, the gap in r²SCAN usually opens at the 4f levels, and was 4 to 8 times too narrow in our tests on five oxides.", "With spin–orbit coupling a gap in r²SCAN is usually too narrow, so it needn't be nearer the real one than the gap without.", "r²SCAN can choose the wrong magnetic order, or give one to a crystal that really has none."], "caution": "Some of these results are doubtful; see the notes after them.", "structure": {"cell": {"a": 7.134, "c": 6.282}, "sites": [["Gd", "2a", 0, 0, 0], ["Yb", "2c", 0, 0.5, 0.25], ["V", "2b", 0, 0, 0.5], ["V", "2d", 0, 0.5, 0.75], ["O", "8i", 0.1862, 0, 0.6712], ["O", "8i", 0.3182, 0, 0.074]], "relaxed_in": "r²SCAN", "starting_structure": "a guess, made by putting other elements into another crystal's structure, and relaxing or resizing it with learned potentials"}, "values": {"sites": {"Gd": {"Vzz_1e21_V_per_m2": 9.08, "asymmetry": 0.01, "isotope": "155Gd", "quadrupole_coupling_size_MHz": 279, "highest_NQR_line_MHz": 139}, "Yb": {"Vzz_1e21_V_per_m2": null}, "V1": {"Vzz_1e21_V_per_m2": -3.14, "asymmetry": 0.03, "Vzz_axis": "along c", "isotope": "51V", "quadrupole_coupling_size_MHz": 3.94, "highest_NQR_line_MHz": 0.845}, "V2": {"Vzz_1e21_V_per_m2": -4.81, "asymmetry": 0.02, "Vzz_axis": "along c", "isotope": "51V", "quadrupole_coupling_size_MHz": 6.05, "highest_NQR_line_MHz": 1.3}, "O1": {"Vzz_1e21_V_per_m2": 2.19, "asymmetry": 0.72, "isotope": "17O", "quadrupole_coupling_size_MHz": 1.35, "highest_NQR_line_MHz": 0.375}, "O2": {"Vzz_1e21_V_per_m2": 1.87, "asymmetry": 0.81, "isotope": "17O", "quadrupole_coupling_size_MHz": 1.16, "highest_NQR_line_MHz": 0.316}}}, "ground_state": {"method": "r²SCAN", "program": "dft", "energy_above_hull_meV_per_atom": 3, "magnetic_order": "antiferromagnetic"}, "notes_on_the_results": {"notes": ["In 10²¹ V/m², Vzz comes out as +8.34 (asymmetry 0.09) at Yb. That isn't given as a value, since the f shell may be partly filled, and this calculation can't be relied on for which of its orbitals are filled.", "Where the asymmetry is near 1, Vzz's sign and axis say little."]}, "run_times": {"this_property": ["r²SCAN single point with electric field gradients, 2 runs (24 atoms, 128 k-points, spin-polarised): 6.3 to 24 min each on 16 vCPUs (Intel Xeon).", "r²SCAN single point (24 atoms, 128 k-points, spin-polarised): 19 min on 16 vCPUs (Intel Xeon).", "Together these used 13 vCPU-hours."]}}